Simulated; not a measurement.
{"formula": "Li2CaSiS4", "space_group": "I-42m", "property": "Bader charges", "method": {"name": "r²SCAN, with Bader's analysis of the density", "program": "our DFT code", "known_error": "In our tests on over 100 crystals, our DFT code's and VASP's mean charges of an element differed by 0.01 e in the median, and by about 0.3 e at most, in perchlorates, where our DFT code's match a calculation with all the electrons."}, "notes": ["A Bader charge is not an oxidation state: in a salt it's usually smaller, and in an alloy it also counts how the atoms share the space.", "Our own script averages the atoms' charges, and gives any maximum of the density on a bond between two like atoms of a non-metal or metalloid to those atoms.", "The remaining notes are on the crystal's structure and ground state.", "The gap in r²SCAN is typically 20 to 30% too narrow, by our tests."], "structure": {"cell": {"a": 6.43, "c": 7.482}, "sites": [["Li", "4d", 0, 0.5, 0.25], ["Ca", "2a", 0, 0, 0], ["Si", "2b", 0, 0, 0.5], ["S", "8i", 0.1927, 0.1927, 0.339]], "relaxed_in": "r²SCAN", "starting_structure": "a calculated one, made by putting other elements into a structure from the Materials Project or the Crystallography Open Database and relaxing it with the learned potential PET-OMat"}, "values": {"mean_charges_e": {"Li": 0.89, "Ca": 1.58, "Si": 2.72, "S": -1.52}, "mean_basin_volumes_Å3": {"Li": 3.7, "Ca": 14.4, "Si": 5.4, "S": 31.9}}, "ground_state": {"method": "r²SCAN", "program": "our DFT code", "energy_above_hull_meV_per_atom": 9, "magnetic_order": "none"}, "run_times": {"this_property": ["Our DFT code, r²SCAN single point with Bader charges (8 atoms, 256 k-points): 12 s on 4 vCPUs (Intel Xeon)."]}}